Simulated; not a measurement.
{"formula": "Mg8Au2Al", "space_group": "Imm2", "property": "plasma frequency and Fermi velocity", "method": {"name": "r²SCAN", "program": "The DFT code and BoltzTraP2 26.3.1", "known_error": "In our tests on 28 metals, its plasma frequencies missed the measured ones by 13% in the median and were mostly too high, most of all in the magnets Fe and FeSn, at 1.7 and 2.6 times the measured."}, "notes": ["BoltzTraP2 interpolated the bands from 4082 irreducible k-points. The sums over the Fermi surface are at 300 K, without spin–orbit coupling. The plasma frequency is Drude's, unscreened. All electrons are taken to have one mean free path λ, which isn't calculated. Correlations that make electrons heavier are left out."], "values": {"plasma_frequency_eV": 5.52, "rms_fermi_velocity_1e5_m_per_s": 8.89, "resistivity_times_mean_free_path_1e-16_ohm_m2": 15.3, "lowest_plasma_frequency_eV": 5.22, "highest_plasma_frequency_eV": 5.9, "resistivity_times_mean_free_path_along_best_axis_1e-16_ohm_m2": 13.8, "resistivity_times_mean_free_path_along_worst_axis_1e-16_ohm_m2": 16.2}, "structure": {"cell": {"a": 4.616, "b": 6.877, "c": 13.704}, "sites": [["Mg", "2a", 0, 0, 0], ["Mg", "2a", 0, 0, 0.3337], ["Mg", "4d", 0, 0.222, 0.5187], ["Mg", "4d", 0, 0.2408, 0.8194], ["Mg", "4d", 0, 0.2756, 0.1647], ["Au", "2b", 0, 0.5, 0.6651], ["Au", "2b", 0, 0.5, 0.9859], ["Al", "2b", 0, 0.5, 0.3487]], "relaxed_in": "r²SCAN", "starting_structure": "a calculated one from the Alexandria database"}, "ground_state": {"method": "r²SCAN", "program": "dft", "energy_above_hull_meV_per_atom": 44, "magnetic_order": "none"}, "notes_on_the_results": {"notes": ["The plasma frequency is 5.90 eV along a, 5.43 along c and 5.22 along b, with a root mean square of 5.52. On their own k-mesh, these sums have 0.29 states per eV and atom at the Fermi level.", "The resistivity times λ is 13.8 × 10⁻¹⁶ Ω m² along a, 16.0 along b and 16.2 along c, with a harmonic mean of 15.3.", "The remaining notes are on the crystal's structure and ground state.", "The crystal's relaxation began in space group P1 with 11 atoms in the primitive cell, and ended within 0.03 Å of the higher symmetry of space group Imm2."]}, "run_times": {"this_property": ["r²SCAN single point with band energies, 9 runs (11 atoms, 210 k-points): from 26 s (bands at 182 k-points) to 1.8 min (bands at 1,361 k-points) on 16 vCPUs (Intel Xeon), summing to 9.1 min.", "BoltzTraP2, band interpolation and Boltzmann transport, 3 runs (11 atoms, 6 bands): from 9 s (182 irreducible k-points) to 15 s (1,430 irreducible k-points) on 4 vCPUs (Intel Xeon), summing to 36 s.", "BoltzTraP2, band interpolation and Boltzmann transport (11 atoms, 6 bands, 4,082 irreducible k-points): 39 s on 32 vCPUs (AMD EPYC).", "Together these used 2.8 vCPU-hours."]}}